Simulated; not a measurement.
{"formula": "MnHg", "space_group": "Pm-3m", "property": "magnetic ground state among collinear orders", "method": {"name": "r²SCAN", "program": "dft", "known_error": "On metals of V to Ni other than oxides and halides in our tests, it told rightly whether a magnet has a net moment or is an antiferromagnet in 82 of 96, made strong magnets' net moments 14% too large on average, and gave moments to 13 of 22 that have no magnetic order. Its competing phases and elements may have used any of our builds. Put on one zero, their energies agreed within 0.13 meV per atom in nine of ten, but about one magnetic run in fifty ended in another state."}, "notes": ["The moments are spins alone, and a site's is that within a sphere whose radius is about 0.4 of its atom's shortest bond.", "The values with spin–orbit coupling rest on a further run, with no atom moved and the spins started along c. All the others leave it out.", "Plain r²SCAN's moments in the antiferromagnetic metals that we tested were about right where the measured ones are large, but 1 to 2 μB too high where those are about 2 μB or less. Plain r²SCAN also gives moments, small or large, to many metals that have no magnetic order.", "r²SCAN's large moments on Mn made several metals' volumes over 5% too large in our tests."], "caution": "Some of these results are doubtful; see the notes after them.", "structure": {"cell": {"a": 3.317}, "sites": [["Mn", "1a", 0, 0, 0], ["Hg", "1b", 0.5, 0.5, 0.5]], "relaxed_in": "r²SCAN", "starting_structure": "a measured one from the Crystallography Open Database"}, "values": {"magnetic_order": "antiferromagnetic", "kind_of_order_is_decided_in_this_method": true, "net_moment_μB_per_formula_unit": 0.0, "site_moments_μB": {"Mn": [4.25, -4.25]}, "with_spin_orbit": {"sizes_of_spin_moments_μB": {"Mn": 4.25}}, "without_it_on_the_same_k_points": {"sizes_of_spin_moments_μB": {"Mn": 4.25}}, "list_of_orders": [{"order": "the ground state's order (spins opposed in all of the Mn–Mn pairs at 3.33 Å)", "energy_meV_per_magnetic_atom": -50}, {"order": "spins opposed in 1/3 of the Mn–Mn pairs at 3.33 Å", "energy_meV_per_magnetic_atom": -24}, {"order": "parallel spins", "energy_meV_per_magnetic_atom": 0}, {"order": "spins opposed in 2/3 of the Mn–Mn pairs at 3.33 Å", "energy_meV_per_magnetic_atom": 83}]}, "ground_state": {"method": "r²SCAN", "program": "dft", "energy_above_hull_meV_per_atom": 41}, "notes_on_the_results": {"notes": ["By their coarse meshes of k-points, the list's energies can be several meV off.", "Spins are opposed in all of the Mn–Mn pairs at 3.32 Å and in none at 4.69 Å. The spins form alternating (111) layers, 1.9 Å apart.", "This is the lowest state found from four collinear starts. The list's distances and energies, per Mn, are from rougher runs with fewer k-points, on the structure relaxed from parallel spins. With the two compared states relaxed and with the full k-points, this state lies 56 meV per Mn below parallel spins."]}}